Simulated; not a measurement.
{"formula": "SrPd4SnAs2", "space_group": "P4/mmm", "property": "band gap", "method": {"name": "HSE06, without phonons or spin–orbit coupling, but for the values that name the coupling", "program": "dft", "known_error": "In our tests HSE06 closed several narrow gaps, of up to 0.3 eV, and an optical one of 0.75 eV. A zero can also be false where the real crystal has a lower symmetry."}, "values": {"band_gap_eV": 0.0, "band_gap_with_spin_orbit_eV": 0.0}, "structure": {"cell": {"a": 4.399, "c": 8.106}, "sites": [["Sr", "1a", 0, 0, 0], ["Pd", "4i", 0, 0.5, 0.3103], ["Sn", "1b", 0, 0, 0.5], ["As", "2h", 0.5, 0.5, 0.1563]], "relaxed_in": "r²SCAN", "starting_structure": "a calculated one from the Alexandria database"}, "ground_state": {"method": "r²SCAN", "program": "dft", "energy_above_hull_meV_per_atom": 51, "band_gap_eV": 0.0, "band_gap_with_spin_orbit_eV": 0.0, "magnetic_order": "none"}, "notes_on_the_results": {"notes": ["When HSE06 is made self-consistent with spin–orbit coupling, there is still no gap."]}, "run_times": {"this_property": ["HSE06 single point with band energies (8 atoms, 108 k-points, bands at 6 k-points): 20 s on 16 vCPUs (AMD EPYC).", "r²SCAN+SOC single point with band energies (8 atoms, 192 k-points, with a search for the band edges over many further k-points): 11 s on 16 vCPUs (AMD EPYC).", "HSE06+SOC single point with band energies (8 atoms, 108 k-points, bands at 2 k-points): 86 s on 32 vCPUs (AMD EPYC).", "Together these used 54 vCPU-minutes."]}}